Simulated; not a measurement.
{"formula": "LaGaO3", "space_group": "Pnma", "property": "an insulator's quasiparticle gap, as photoemission measures it", "method": {"name": "G₀W₀, starting from the crystal as relaxed in r²SCAN", "program": "dft", "settings": {"start": "r²SCAN"}, "as_run": ["G₀W₀ from r²SCAN, by the DFT code, on the structure that r²SCAN relaxed in the DFT code, with the screening's full dependence on frequency and without spin–orbit coupling or phonons."], "by_quantity": ["band gap, least direct gap: G₀W₀ from r²SCAN"], "in_general": "One step of many-body perturbation theory corrects a starting functional's band edges for screened exchange and correlation. Excitons, phonons and spin–orbit coupling, which usually lower absorption edges, are left out. Started from r²SCAN it averaged 0.1 eV above 24 simple solids' measured gaps, and started from HSE06 0.3, scattering by 0.2. From r²SCAN, shallow filled d levels left gaps too narrow, by 1.4 eV in CuCl and 0.5 in ZnO, probably partly because our basis is incomplete. The DFT code calculates the quasiparticle levels. Our own scripts extrapolate them in plane waves and k-points, interpolate the corrections onto the crystal's denser bands, and for heavy atoms may estimate spin–orbit coupling from its effect in r²SCAN.", "caveats": ["r²SCAN puts the empty f levels of La among the d levels and mixes the two, which GW on fixed orbitals can't undo. Where those states form the conduction bottom, the gap can come out too wide. In our tests on eleven such crystals, a start from HSE06 gave from 0.7 eV less to 0.5 more than one from r²SCAN, and 0.2 less in the median, where in other wide gaps it gives 0.2 to 0.5 more."]}, "notes": ["G₀W₀ from r²SCAN, by the DFT code, on the structure that r²SCAN relaxed in the DFT code, with the screening's full dependence on frequency and without spin–orbit coupling or phonons."], "values": {"band_gap_by_G₀W₀_from_r²SCAN_in_eV": 5.86, "least_direct_gap_by_G₀W₀_from_r²SCAN_in_eV": 5.97, "excess_of_the_least_direct_gap_over_the_band_gap_by_G₀W₀_from_r²SCAN_in_eV": 0.11}, "structure": {"cell": {"a": 5.501, "b": 7.782, "c": 5.522}, "sites": [["La", "4c", 0.0203, 0.25, 0.4947], ["Ga", "4a", 0, 0, 0], ["O", "4c", -0.0086, 0.25, 0.9307], ["O", "8d", 0.2261, 0.5371, 0.7267]], "relaxed_in": "r²SCAN", "starting_structure": "a measured one from the Crystallography Open Database"}, "notes_on_the_results": {"notes": ["Band gap by G₀W₀: 5.86 eV, indirect, from the zone-boundary point k = (0.5, 0, 0.5) to Γ. The least direct gap is 5.97 eV, at Γ. Here k is in the reciprocal axes of the conventional cell.", "In r²SCAN, G₀W₀'s two edge states lie 4.39 eV apart. With bare exact exchange in place of r²SCAN's exchange and correlation they would lie 13.9 eV apart, so screening takes back 8.1 eV. The quasiparticles' weights Z are 0.78 at the top and 0.83 at the bottom.", "Convergence: 32 k-points, with the screening and the empty bands cut off at 100 eV, give an unconverged 5.62 eV. Extrapolating the mesh, from 16 and 32 points, changes that by 0.00 eV. Extrapolating the basis, by runs with harder PAW files and cutoffs of up to 260 eV on a coarser mesh, and by a remainder that is fitted to higher cutoffs in small cells, changes it by +0.24 eV. The numerical error is about ±0.07 eV, mostly from the basis.", "r²SCAN puts the empty f levels of La among the d levels and mixes the two, which GW on fixed orbitals can't undo. Where those states form the conduction bottom, the gap can come out too wide. In our tests on eleven such crystals, a start from HSE06 gave from 0.7 eV less to 0.5 more than one from r²SCAN, and 0.2 less in the median, where in other wide gaps it gives 0.2 to 0.5 more. Spin–orbit coupling changes r²SCAN's gap by under 0.02 eV."], "on_the_method": {"caveats": ["The numerical error is about ±0.07 eV, mostly from the basis."], "uncertainty_of_the_calculation": {"band gap": "0.07 eV"}}}, "run_times": {"this_calculation": ["G₀W₀@r²SCAN quasiparticle energies with their ground state, 4 runs (20 atoms): from 35 s (2 k-points, 621 bands, 100 eV screening cutoff) to 10 min (16 k-points, 621 bands, 100 eV screening cutoff) on 4 vCPUs (AMD EPYC), summing to 23 min.", "G₀W₀@r²SCAN quasiparticle energies with their ground state, 2 runs (20 atoms): 6.6 min (2 k-points, 2,351 bands, 260 eV screening cutoff) and 18 min (32 k-points, 621 bands, 100 eV screening cutoff) on 16 vCPUs.", "r²SCAN single point with band energies (20 atoms, 36 k-points, bands at 6 k-points): 6 s on 4 vCPUs (AMD EPYC).", "r²SCAN+SOC single point with band energies (20 atoms, 36 k-points, with a search for the band edges over many further k-points): 3.6 min on 16 vCPUs (AMD EPYC).", "Together these used 9.1 vCPU-hours."]}}